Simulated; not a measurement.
{"formula": "CuCrGeS4", "space_group": "Imma", "property": "dielectric response", "method": {"name": "r²SCAN finite displacements for the vibrations and the Born charges, by forces and Berry phases, and PBEsol+U (U = 2.8 eV on Cr) perturbation theory for the electronic permittivity, at 0 K, in its magnetic order", "program": "dft", "known_error": "In our tests on magnetic insulators, nearly all with a U, PBEsol's electronic permittivity on its own structures was typically 17% above the measured one (17 crystals, whose mean errors ran from 5 to 40%), and in CrN, where it stood in as it does here, both permittivities were about 35% above those of one measured film."}, "notes": ["The remaining notes are on the crystal's structure and ground state.", "r²SCAN can choose the wrong magnetic order, or give one to a crystal that really has none."], "caution": "Some of these results are doubtful; see the notes after them.", "structure": {"cell": {"a": 7.017, "b": 7.063, "c": 9.866}, "sites": [["Cu", "4e", 0, 0.25, 0.6314], ["Cr", "4c", 0.25, 0.25, 0.25], ["Ge", "4a", 0, 0, 0], ["S", "8h", 0, 0.0179, 0.2426], ["S", "8i", 0.2396, 0.25, 0.0072]], "relaxed_in": "r²SCAN", "starting_structure": "a calculated one from the Alexandria database"}, "values": {"static_permittivity": null, "electronic_permittivity": null, "ionic_permittivity": null, "refractive_index": null, "principal_refractive_indices": null, "birefringence": null, "reflectance_below_the_gap": null, "electronic_polarisability_Å3_per_formula_unit": null, "static_permittivity_tensor": null, "electronic_permittivity_tensor": null, "born_charges_e": null, "infrared_active_frequencies_cm-1": null, "permittivity_that_each_adds": null, "other_optical_frequencies_cm-1": null, "highest_polar_longitudinal_frequency_cm-1": null}, "ground_state": {"method": "r²SCAN", "program": "dft", "energy_above_hull_meV_per_atom": 0, "magnetic_order": "antiferromagnetic"}, "notes_on_the_results": {"notes": ["Perturbation theory here doesn't take r²SCAN with spin, so the electronic permittivity is PBEsol+U's, on the same structure. HSE06 gave no electronic permittivity. The response to a field didn't converge with the k-points of our usual mesh, and no finer one was run. So PBEsol stood in for HSE06, with a U of 2.8 eV on Cr. In our tests PBEsol+U's value was 8 to 34% above HSE06's in seven magnets, and 81% in one with a narrow gap, so it doesn't compare well with another crystal's in HSE06.", "The numbers that follow are only as calculated, and are too unsure to count as results. In PBEsol+U the least direct gap is only 0.12 eV, under our limit of 0.3 eV, below which the response to a field may not be converged.", "Electronic permittivity ε∞, with the ions held: 15.21 along a, 13.78 along b and 15.70 along c, with a mean of 14.90. Well below the gap and above the vibrations, the mean gives a refractive index of 3.860, and the birefringence is 0.249.", "Born charges in e, as means over directions: Cu +0.31, Cr +1.94 (principal values +1.46, +1.53 and +2.82), Ge +3.92 (principal values +2.79, +3.25 and +5.72), S1 −1.38 (principal values −1.69, −1.57 and −0.87), S2 −1.71 (principal values −2.10, −1.76 and −1.26).", "Static permittivity, with the ions free and the cell held: 17.9 along a, 21.7 along b and 18.6 along c, with a mean of 19.4. Of the 4.51 that the ions add to the mean permittivity, 0.84 comes from the vibration at 216 cm⁻¹ (kinetic energy 32% Ge, 29% Cu, 27% S and 12% Cr), 0.83 from that at 100 cm⁻¹ (62% Ge, 16% S, 12% Cu and 11% Cr) and 0.40 from that at 321 cm⁻¹ (52% S and 48% Cr). The polar vibrations' mean frequency, weighted by what each adds and taken over inverse squares, is 167 cm⁻¹.", "Optical vibrations at Γ, without the longitudinal shift, run from 95 to 393 cm⁻¹, and number 39. The lowest optical vibration's kinetic energy is 85% Ge and 11% S, and the highest one's 100% S. With the field that a long polar wave brings, the polar vibrations reach 390 cm⁻¹ at most, so the highest frequency is still the 393 of one that isn't polar.", "A comparison in PBEsol, with a U of 2.8 eV on Cr, on the crystal relaxed again, gave no result. In PBEsol+U the least direct gap is only 0.12 eV, under our limit of 0.3 eV, below which the response to a field may not be converged. That relaxation, and any run in PBEsol with phonons or Berry phases, count in this record's times, but not in its values.", "The remaining notes are on the crystal's structure and ground state.", "Without a U, the gap in r²SCAN of a compound with moments on an open d shell can be several times too narrow."]}, "run_times": {"this_property": ["r²SCAN finite-difference Γ-point phonons with their ground state (28 atoms, 90 k-points, spin-polarised): 12 min on 16 vCPUs (AMD EPYC).", "r²SCAN single point with Berry-phase polarisation, 16 runs (28 atoms, 144 k-points, spin-polarised): 27 s to 2.0 min each on 16 vCPUs (AMD EPYC), summing to 24 min.", "HSE06 single point (28 atoms, 3×3×3 k-mesh, spin-polarised): 82 s on 16 vCPUs (AMD EPYC).", "HSE06 DFPT permittivity and Born charges with their ground state (28 atoms, 3×3×3 k-mesh, spin-polarised): 80 min on 32 vCPUs (AMD EPYC).", "PBEsol+U single point, 6 runs (28 atoms, 24 k-points, spin-polarised): 19 to 27 s each on 4 vCPUs (AMD EPYC), summing to 2.3 min.", "PBEsol+U single point, 3 runs (28 atoms, spin-polarised): from 14 s (128 k-points) to 17 s (90 k-points) on 16 vCPUs (AMD EPYC), summing to 46 s.", "PBEsol+U search for the lowest filling of the orbitals (28 atoms, 4 k-points, spin-polarised, light settings): 12 s on 4 vCPUs (AMD EPYC).", "PBEsol+U single point with band energies, 4 runs (28 atoms, 90 k-points, spin-polarised): from 15 s (bands at 4 k-points) to 48 s (bands at 72 k-points) on 16 vCPUs (AMD EPYC), summing to 2.0 min.", "PBEsol+U DFPT permittivity and Born charges with their ground state (28 atoms, 90 k-points, further k-points of its own for the field's response, spin-polarised): 7.0 min on 16 vCPUs (AMD EPYC).", "PBEsol+U relaxation (28 atoms, 36 k-points, spin-polarised, 5 steps): 17 s on 16 vCPUs (AMD EPYC).", "Together these used 56 vCPU-hours."]}}